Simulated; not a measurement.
{"formula": "KClO4", "space_group": "Pnma", "property": "the electronic and static permittivities, Born charges and optical vibrations at Γ", "method": {"name": "the dielectric response, starting from the crystal as relaxed in PBEsol", "program": "our DFT code", "run_in": "PBEsol", "as_run": ["Our DFT code calculated the response to a field and the vibrations at Γ by perturbation theory in PBEsol, for the relaxed crystal."], "by_quantity": ["birefringence: PBEsol, of the electrons alone, at long wavelengths; in size", "refractive index: PBEsol, of the electrons alone, at long wavelengths"], "in_general": "Perturbation theory gives the electronic permittivity and, except in most magnets, the Born charges. Where it can't take the ground state's functional, another stands in. Harmonic vibrations give the ions' part. Against measurements, r²SCAN's electronic permittivity was typically 5% off (HSE06's 2%), at worst 31% high or 66% low, and the top frequency 3%. Across 120 crystals, r²SCAN's static permittivity was typically 4% off below 20, and 21% above. Our DFT code gives the electrons' response and force constants. A repeat uses VASP. Our own scripts take slopes where runs give only forces or Berry phases, impose symmetry and sum rules, find the modes, and apply Gonze and Lee's formulas."}, "notes": ["Our DFT code calculated the response to a field and the vibrations at Γ by perturbation theory in PBEsol, for the relaxed crystal."], "structure": {"cell": {"a": 8.844, "b": 5.671, "c": 7.278}, "sites": [["K", "4c", 0.1811, 0.25, 0.1595], ["Cl", "4c", 0.0688, 0.25, 0.6878], ["O", "4c", 0.192, 0.25, 0.5555], ["O", "4c", 0.4241, 0.25, 0.9051], ["O", "8d", 0.081, 0.0407, 0.8044]], "relaxed_in": "PBEsol", "starting_structure": "a measured one from the Crystallography Open Database"}, "values": {"electronic_permittivity": 2.26, "static_permittivity": 7.4, "refractive_index": 1.503, "birefringence": 0.004, "lowest_optical_vibration_at_Γ_in_cm⁻¹": 41, "highest_vibration_at_Γ_without_the_longitudinal_shift_in_cm⁻¹": 1176, "highest_vibration_at_Γ_with_the_longitudinal_shift_in_cm⁻¹": 1185}, "notes_on_the_results": {"notes": ["Electronic permittivity ε∞, with the ions held: 2.26 along a, 2.27 along b and 2.26 along c, with a mean of 2.26. Well below the gap and above the vibrations, the mean gives a refractive index of 1.503, and the birefringence is 0.004.", "Born charges in e, as means over directions: K +1.27, Cl +3.19, O1 −1.09 (principal values −1.81, −0.75 and −0.72), O2 −1.07 (principal values −1.89, −0.69 and −0.65), O3 −1.14 (principal values −1.93, −0.77 and −0.74).", "Static permittivity, with the ions free and the cell held: 5.98 along a, 9.95 along b and 6.29 along c, with a mean of 7.40. Of the 5.14 that the ions add to the mean, 1.85 comes from the vibration at 48 cm⁻¹ (kinetic energy 68% O and 28% K), 0.56 from that at 127 cm⁻¹ (57% K and 35% O) and 0.55 from that at 77 cm⁻¹ (65% O, 24% K and 11% Cl). The polar vibrations' mean frequency, weighted by what each adds and taken over inverse squares, is 66 cm⁻¹.", "Optical vibrations at Γ, without the longitudinal shift, run from 41 to 1176 cm⁻¹, and number 69. The lowest one's kinetic energy is 55% O and 43% K, and the highest one's 56% O and 44% Cl. With the field that a long polar wave brings, the highest frequency in any direction is 1185 cm⁻¹."]}, "run_times": {"this_calculation": ["Our DFT code, PBEsol DFPT Γ-point phonons, permittivity and Born charges with their ground state (24 atoms, 24 k-points, further k-points of its own for the field's response): 25 s on 16 vCPUs (AMD EPYC)."]}}